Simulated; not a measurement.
{"formula": "Ba2GdMoO6", "space_group": "C2/m", "property": "effective masses", "method": {"name": "r²SCAN+U without spin–orbit coupling or phonons, as the bare bands' conductivity masses, averaged over each edge's carriers at 300 K", "program": "The DFT code and BoltzTraP2 26.3.1"}, "notes": ["A carrier's mass is the harmonic mean over directions.", "The distance to the next band is the least at one k-point, among the states within 0.1 eV of the edge.", "Spin–orbit coupling on its heavy atoms can change the masses markedly.", "The moments are held in their order, which a real crystal may have lost at 300 K. Another order, even of nearly the same energy, can halve or double a heavy mass.", "Values are capped at 50 mₑ. A heavier mass is only rough, and the interpolation's noise can make it far too light.", "These masses can depend strongly on the U, and with the same U two codes differed by a quarter in one of our tests. Real carriers in such a crystal may hop as small polarons, which are left out.", "The remaining notes are on the crystal's structure and ground state.", "The gap in r²SCAN+U may be too narrow, but a U on Mo or W can also open a gap in a crystal that is really a metal.", "r²SCAN+U can choose the wrong magnetic order, or give one to a crystal that really has none."], "caution": "Some of these results are doubtful; see the notes after them.", "structure": {"cell": {"a": 8.336, "b": 8.566, "c": 5.948, "beta": 134.45}, "sites": [["Ba", "4g", 0, 0.2516, 0], ["Gd", "2c", 0, 0, 0.5], ["Mo", "2d", 0, 0.5, 0.5], ["O", "4h", 0, 0.2642, 0.5], ["O", "4i", 0.2419, 0, 0.438], ["O", "4i", 0.2963, 0, 0.0289]], "relaxed_in": "r²SCAN+U (U = 2.7 eV on Mo)", "starting_structure": "a calculated one from the Materials Project"}, "values": {"electron_mass_mₑ": 0.82, "electron_masses_by_direction_mₑ": {"along a": 0.53, "normal to the ab plane": 0.56, "along b": "over 50"}, "electron_density_of_states_mass_mₑ": 1.8, "effective_density_of_conduction_states_at_300_K_per_cm3": 6.2e+19, "distance_to_the_next_conduction_band_of_its_spin_eV": 0.22, "hole_mass_mₑ": 4.3, "hole_masses_by_direction_mₑ": {"at 15° from the normal to the ab plane": 1.7, "at 15° from a": 15, "along b": 16}, "hole_density_of_states_mass_mₑ": 7.8, "effective_density_of_valence_states_at_300_K_per_cm3": 5.4e+20, "distance_to_the_next_valence_band_of_its_spin_eV": 1.55}, "ground_state": {"method": "r²SCAN+U", "program": "dft", "energy_above_hull_meV_per_atom": 0, "magnetic_order": "antiferromagnetic"}, "notes_on_the_results": {"notes": ["Electrons: 0.53 mₑ along a, 0.56 normal to the ab plane and over 310 along b, with a harmonic mean of 0.82. Their density-of-states mass, with all bands and valleys, is 1.82 mₑ. At the edge's own wavevector, the next band of its spin lies 0.32 eV higher. Among the states within 0.1 eV of the edge, that vertical distance falls to about 0.22 eV.", "The magnetic cell is twice as large as the crystal's primitive cell. That folds the bands, so the next band can be the same one, brought from another wavevector.", "The remaining notes are on the crystal's structure and ground state.", "The crystal's relaxation began in space group P-1 with 10 atoms in the primitive cell, and ended within 0.03 Å of the higher symmetry of space group C2/m."], "on_the_method": {"known_error": "We have no test on magnets or on bands as narrow as its holes', whose masses depend strongly on the functional and the U, and whose real carriers often hop as small polarons."}}, "run_times": {"this_property": ["r²SCAN+U single point with band energies, 5 runs (20 atoms, 147 k-points, spin-polarised): from 49 s (bands at 98 k-points) to 68 s (bands at 320 k-points) on 16 vCPUs (AMD EPYC), summing to 4.5 min.", "BoltzTraP2, band interpolation and Boltzmann transport (20 atoms, 6 bands, 624 irreducible k-points): 8 s on 4 vCPUs (AMD EPYC).", "Together these used 73 vCPU-minutes."]}}